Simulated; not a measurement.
{"formula": "MgSe", "space_group": "F-43m", "property": "point defect", "of": {"defect": "interstitial Se"}, "method": {"name": "HSE06 supercell at one k-point, with the atoms held where r²SCAN+rVV10 left them after a search in PBEsol, and corrected for its size", "program": "VASP 6.6.1, with our DFT code for the band gap and the permittivities, and pydefect 0.10.1 for the correction"}, "notes": ["Charges from +4 to −2 were calculated, in a supercell of 54 atoms whose images lie 12.6 Å apart. There, at one mean-value k-point, away from Γ, VASP relaxed 27 defect structures with PBEsol, and then, with r²SCAN+rVV10, the best at each charge that the defect held. A relaxation stops, often at its first step in the second functional, once it is predicted to gain under 4 meV more in the first or 8 meV in the second, and that gain is counted. One that runs out of steps may have up to 50 meV left. The size correction (after Kumagai and Oba) uses a static permittivity of 6.6.", "Each charge's spin was chosen at a k-point that splits degenerate levels, and in PBEsol unless another came close there, so a higher one may be the true one. Only the nearest neighbours are listed, so longer bonds may be left out.", "The remaining notes are on the crystal's structure and ground state.", "The gap in r²SCAN+rVV10 is typically 20 to 30% too narrow, by our tests."], "caution": "Some of these results are doubtful; see the notes after them.", "structure": {"cell": {"a": 5.928}, "sites": [["Mg", "4a", 0, 0, 0], ["Se", "4c", 0.25, 0.25, 0.25]], "relaxed_in": "r²SCAN+rVV10", "starting_structure": "a calculated one from the Open Quantum Materials Database"}, "values": {"host_band_gap_eV": 3.67, "stable_charges": [2, 1, 0, -2], "transition_levels": [{"charges": "+2/+1", "above_valence_band_eV": 0.38, "below_conduction_band_eV": 3.29}, {"charges": "+1/0", "above_valence_band_eV": 0.61, "below_conduction_band_eV": 3.05}, {"charges": "0/-2", "above_valence_band_eV": 3.51, "below_conduction_band_eV": 0.15}]}, "ground_state": {"method": "r²SCAN+rVV10", "program": "our DFT code", "energy_above_hull_meV_per_atom": 24, "magnetic_order": "none"}, "notes_on_the_results": {"notes": ["VASP then ran HSE06 on five of the defect's structures and on the perfect cell, with the atoms held. Those are the states that were stable in r²SCAN or might become so, and the hybrid hasn't tested any other charge. The valence-band top is the perfect cell's highest level, moved by r²SCAN's step from its k-point to the true top, and the gap of 3.7 eV is HSE06's by our DFT code.", "As the Fermi level rises through the gap, the defect's charge goes from +2 to +1, then 0, then −2. (+2/+1) lies 0.38 eV above the valence-band top and 3.29 eV below the conduction-band bottom. (+1/0) lies 0.61 eV above the valence-band top and 3.05 eV below the conduction-band bottom. (0/−2) lies 3.51 eV above the valence-band top and 0.15 eV below the conduction-band bottom. It takes more than one electron at once (negative U), and there the charge −1 lies 0.58 eV higher.", "Counting from the valence-band top, the study from r²SCAN+rVV10's energies, in the same gap, has (+2/+1) at 0.16 eV; (+1/0) at 0.68 eV; (0/−2) at 3.47 eV.", "At a charge of −2, it has 4 Mg at 2.44 Å. At a charge of 0, it has 1 Se at 2.43 Å and 3 Mg at 2.45 to 2.67 Å, and one Se atom has moved 1.2 Å away from it. At a charge of +1, with one unpaired electron and 65% of the atoms' spin on two Se, it has 1 Se at 2.37 Å and 3 Mg at 2.55 to 2.78 Å, and one Se atom has moved 1.2 Å away from it. At a charge of +2, it has 2 Se at 2.43 Å and 1 Mg at 2.61 Å, and one Mg atom has moved 0.9 Å away from it.", "That near the conduction-band bottom, and at so high a charge, (0/−2) may not lie in the gap at all, given the error of the correction for the cell's size.", "The charge +1 is stable by only 0.11 eV, which is within this method's error, so it may not be stable at all. HSE06 often makes so wide a gap too narrow, by a few tenths of an eV or, in the widest, by over 2 eV, so levels may lie further from one edge or both than is given, and one just inside the true gap may be missed.", "The remaining notes are on the crystal's structure and ground state.", "The crystal lies 24 meV per atom above another structure of this formula, a measured one (COD 9008673) in space group Fm-3m."], "on_the_method": {"known_error": "This sort of defect wasn't checked systematically, but donors' levels deeper than 0.1 eV were 0.3 eV from measured ones on average, and anion vacancies' 0.5 eV."}}, "run_times": {"this_property": ["Our DFT code, r²SCAN single point, 2 runs (2 atoms): 3 s (9×9×9 k-mesh) and 4 s (6×6×6 k-mesh) on 4 vCPUs (AMD EPYC).", "Our DFT code, r²SCAN single point with band energies, 2 runs (2 atoms, 6×6×6 k-mesh): 3 s (bands at 45 k-points) and 5 s (bands at 2 k-points) on 4 vCPUs (AMD EPYC).", "Our DFT code, HSE06 single point with band energies (2 atoms, 5×5×5 k-mesh, bands at 2 k-points): 7 s on 16 vCPUs (AMD EPYC).", "Our DFT code, r²SCAN single point with band energies (2 atoms, 7×7×7 k-mesh, bands at 4 k-points): 3 s on 4 vCPUs (Intel Xeon 6975P-C).", "Our DFT code, r²SCAN DFPT Γ-point phonons, permittivity and Born charges with their ground state (2 atoms, 6×6×6 k-mesh, further k-points of its own for the field's response): 8 s on 4 vCPUs (Intel Xeon Platinum 8488C).", "pydefect, finite-size charge corrections, 31 runs: 1 to 5 s each on 4 vCPUs, summing to 77 s.", "Its runs, timed or not, include those on the perfect crystal, and the semilocal search for the defect's structures."]}}